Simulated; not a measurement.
{"defect": "a dangling bond on Si, backed by three Si", "passivant": "H", "place": "0.8 Å into the Si from interface 1, the upper (001) face of Si under SiO₂", "stack": "HfO₂/SiO₂ on Si(001) (model 2)", "series": ["one dangling bond's passivants (at H106, a dangling bond on Si, backed by three Si) in a stack of HfO₂/SiO₂ on Si(001) (model 2), by the passivant", "H on the dangling bonds in a stack of HfO₂/SiO₂ on Si(001) (model 2)"], "model": "The clean cell has 289 atoms and is 10.9 × 10.9 Å in the plane. It repeats 16 Å of Si, 6 Å of amorphous SiO₂, 11 Å of amorphous HfO₂ and 6 Å of amorphous SiO₂, with no vacuum. The cell is a periodic stack of 16 Å of Si(001), at its own r²SCAN lattice in the plane, and 11 Å of amorphous HfO₂, of about 9.3 g/cm³, with 6 Å of amorphous SiO₂ between them on each side. The channel's two faces have 24 Si–O and 4 Si–H bonds, and 2 Si–Si between their own atoms. The film has just enough oxygen to close every shell. The learned potentials NEP89 and PET-MAD melted the film and cooled it over about 160 ps, with restraints that kept the faces' chosen bonds, the layers and a small dipole, and kept it from crystallising. It was chosen from several such quenches for a clean gap and a weak field in the channel, in r²SCAN. r²SCAN made and undid 48 defects in it, to let it settle, and relaxed its atoms and its period. A real interface has many local structures, and this is only one model. The disorder of so small a cell leaves a built-in field of about 0.6 V/nm in the film, in HSE06, which shifts its levels with depth.", "method": "Plane-wave PAW DFT in our DFT code, with waves that fade out about a cutoff of 510 eV and end at 561, the one k-point (¼, ¼, ¼) and 0.01 eV of Gaussian smearing. The meta-GGA r²SCAN and the screened hybrid HSE06 each relaxed all the atoms, at a fixed lattice. The learned potential PET-MAD, which knows no charge, relaxed 11 starts of the bare defect and 13 with the passivant, and proposed their forms. Rough neutral single points, and then the relaxed states' orbitals, suggested which charges could be stable with the Fermi level between about -1.6 and 2.7 eV on HSE06's scale below. No charge past ±4 was tried, nor past ±2 in a cell that differs from the clean one only by an O atom or an added H. r²SCAN relaxed the likeliest forms, and any that were built by rule, with the charge +1, 0 or −1 when bare and 0, −1 or −2 with the passivant. In each charge that the passivated one held, it also relaxed any new form among the lowest two that another learned potential found from those forms and 32 or more distortions. HSE06 relaxed the lowest of them, and further starts. Each charge's lowest state was then solved again with a free spin and a search for lower electronic states. A charge counts only if it stays at the defect, and its periodic images are removed by this study's own solution of Komsa and Pasquarello's model for layered dielectrics. The single points are only of the charges that HSE06 holds. So small a cell can't show a shallow level. A layer's band edges are calculated apart, in the same functional on a k-mesh, and lined up by the potential at its inner atoms. They are the bulk material's, and lack a thin layer's confinement, though a monolayer's are those of the lone sheet. A crystal's have r²SCAN's shift from spin–orbit coupling, which nothing else has, and a glass's lie in the tails of its bands. No energy has vibrations or temperature.", "known_errors": "Against 10 measured activation energies of H₂'s reaction with dangling bonds and of the H's loss, with zero-point terms, HSE06 was 0.35 eV off on average (16% of their size). That missed our marks, but beat predicting no change between like cases. The others' mean misses were: HISS 0.36 eV (17%), r²SCAN 0.39 eV (18%). At the Si and Ge of a channel, its barriers counted from H₂ in the gas were on average 0.33 eV too low (21%), and its energies to free an H atom 0.48 eV too high (18%). Some of the measured barriers count from H₂ dissolved in the oxide, which could move that first error by 0.1 eV (6%) either way. Those are all in Si, SiGe, SiC or SiO₂, and no other material's, passivant's or step's energy was checked. r²SCAN's anharmonic X–H stretches were on average 2.6% from 12 measured ones, some of them on free surfaces. That failed our check, as it did no better between like cases than predicting no change. Against 10 measured levels of dangling bonds at Si and SiC under SiO₂, HSE06 was 0.58 eV off on average (28% of the gap). That failed our check, as it did no better between like cases than predicting no change. On Si its +1/0 levels were on average 0.31 eV too low (28%), and its 0/−1 levels 0.13 eV too high (12%). On SiC those of a C adatom over a second-layer C, which may not be the measured centre, were 2.01 eV too high (62%). Against 46 measured levels of main-group defects in bulk crystals, placed in the middle of such stacks' channels, HSE06 gave a value for 43, and was 0.13 eV off on average (7% of the gap). That missed our marks, but beat predicting no change between like cases. Against 24 measured levels of transition metals placed likewise, HSE06 was 0.18 eV off on average (13% of the gap). That passed our check. Against 9 measured levels in insulators, which are less surely assigned, HSE06 gave a value for 7, and was 0.54 eV off on average (8% of the insulator's calculated gap), mostly too low. That missed our marks, but beat predicting no change between like cases. Against 36 measured valence offsets at insulators, HSE06 was 0.73 eV off on average (36% of their size), mostly too low. That missed our marks, but beat predicting no change between like cases. HSE06's isotropic hyperfine couplings were a median of 22% from 9 measured ones. That missed our marks, but beat predicting no change between like cases. This stack's HSE06 barrier for holes from Si into amorphous SiO₂, as a mean over its interfaces, is 0.63 eV (14%) under the median of 4 laboratories' measurements. This stack's HSE06 barrier for holes from amorphous HfO₂ into amorphous SiO₂, as a mean over its interfaces, is 0.32 eV (32%) under the median of 2 laboratories' measurements. This stack's HSE06 barrier for electrons from the valence edge of Si into amorphous SiO₂, as a mean over its interfaces, is 0.60 eV (14%) under the median of 2 laboratories' measurements. A 4×4 k-mesh moved r²SCAN's formation energies of seven defects by up to 0.03 eV (about 1%) in a stack on Si that is 12 Å wide, and a Si vacancy's by 0.18 eV (about 5%) in one of 11 Å. The search for forms had one round unless the method says two, and it can miss a lower one, above all in a glass. After one round, a harder search put some charge over 0.1 eV lower in r²SCAN in 18 of 70 random defects, by 0.55 eV on average (19% of those formation energies) and up to 1.3. After two, a third round did so in 8 of 50 others, by 0.47 eV on average (23% of those formation energies) and up to 1.0. A state with fewer than two unpaired electrons had our DFT code's light search for lower electronic states, and its standard one lowered none of 180 such states. In 139 defects, VASP's r²SCAN levels on the same structures differed by 0.02 eV on average (0.8% of the first layer's HSE06 gap). In 73 cases drawn at random, a wider search from another seed found a passivated form over 0.1 eV lower in r²SCAN for 21, by up to 3.44 eV (74% of its binding energy). In 69 cases, VASP's r²SCAN binding energy on the same structures differed by 0.03 eV on average (0.5%).", "notes": ["The passivated site is the clean stack's own, which was built round this H.", "In each charge the search preferred forms in which the passivant stays as a cap on that atom. One with other bonds can be lower.", "The lone interstitial: In HSE06's charge +1 it brings the new bonds Si39–H290 and Si47–H290. In HSE06's charge −1 it brings the new bond Si57–H290.", "With the passivant: Other charges were tried only in r²SCAN, which gave none that HSE06 took up. This cell can't show a shallow level.", "With the passivant: The defect may have further levels in its own layer's wider gap, since a charge whose orbital lies in the bands of Si can't be kept on it here."], "conventions": "Edges, levels and orbitals count from each functional's own valence edge of Si, where that layer comes nearest to the bare defect, though a lone interstitial inside that layer counts from the edge at its own place. A built-in field makes that edge vary with depth, which moves any energy that changes the charge. A binding energy is what it takes to remove the passivant, and a reaction energy is negative where passivation gives energy off. An energy at an edge or at mid-gap has the Fermi level there in Si, and each defect in its lowest held charge. Atoms keep their numbers in the clean stack, added ones follow those, and z runs across the layers. Each near atom is at its periodic image nearest the defect, so a bond may cross the cell's edge. An IAO charge is an atom's charge in our DFT code's intrinsic atomic orbitals.", "band_edges_eV": {"HSE06": {"Si": {"valence": 0.0, "conduction": 1.13}, "amorphous SiO₂": {"valence": -3.97, "conduction": 3.51}, "amorphous HfO₂": {"valence": -3.33, "conduction": 2.23}}, "HISS": {"Si": {"valence": 0.0, "conduction": 1.41}, "amorphous SiO₂": {"valence": -4.48, "conduction": 4.06}, "amorphous HfO₂": {"valence": -3.78, "conduction": 2.58}}, "TASK": {"Si": {"valence": 0.0, "conduction": 1.0}, "amorphous SiO₂": {"valence": -3.74, "conduction": 4.76}, "amorphous HfO₂": {"valence": -3.06, "conduction": 2.26}}, "r²SCAN": {"Si": {"valence": 0.0, "conduction": 0.76}, "amorphous SiO₂": {"valence": -3.36, "conduction": 3.01}, "amorphous HfO₂": {"valence": -2.78, "conduction": 1.66}}, "G₀W₀ from HSE06, in the bulk crystal, on HSE06's scale, with no like correction to the defect's levels": {"known_error": "G₀W₀'s edges aren't shown to be better than the hybrids'. It has no vertex terms or vibrations, its gap of Si is 1.41 eV, or 26% over the 1.12 measured at room temperature, and a start from r²SCAN made seven crystals' gaps 6 to 15% narrower.", "Si": {"valence": -0.55, "conduction": 0.86}}}, "binding_energy_eV": {"against a free H atom": {"with both in charge 0": {"HSE06": 3.45, "HISS": 3.51, "r²SCAN": 3.46}, "at the valence edge": {"HSE06": 3.4, "HISS": 3.36, "r²SCAN": 3.46}, "at mid-gap": {"HSE06": 3.45, "HISS": 3.51, "r²SCAN": 3.46}, "at the conduction edge": {"HSE06": 3.13, "HISS": 3.26, "r²SCAN": 3.26}}, "against interstitial H, as found at one place 6.5 Å into the Si": {"at the valence edge, where HSE06 gives that the charge +1": {"HSE06": 2.0, "r²SCAN": 2.18}, "at mid-gap, where HSE06 gives that the charge +1": {"HSE06": 2.62, "r²SCAN": 2.56}, "at the conduction edge, where HSE06 gives that the charge −1": {"HSE06": 2.1, "r²SCAN": 2.29}}}, "reaction_energy_at_mid-gap_eV": {"exchanging atoms with H₂ molecules": {"HSE06": -1.18, "HISS": -1.24, "r²SCAN": -1.13}}, "effect on the gap of Si": {"bare, it has a deep level in the gap; with the passivant, it is neutral across the gap": ["HSE06", "HISS", "r²SCAN"]}, "lowest_held_charges_as_the_Fermi_level_rises_through_that_gap": {"bare": {"HSE06": ["+1", "0", "−1"], "HISS": ["+1", "0", "−1"], "TASK": ["0", "−1"], "r²SCAN": ["0", "−1"]}, "passivated": {"HSE06": ["0"], "HISS": ["0"], "r²SCAN": ["0"]}}, "charge_transition_levels_eV": {"bare": {"+1/0": {"HSE06": 0.05, "HISS": 0.15, "TASK": -0.24, "r²SCAN": -0.07}, "0/−1": {"HSE06": 0.81, "HISS": 1.16, "TASK": 0.56, "r²SCAN": 0.55}}, "passivated": "No deep level was found."}, "agreement_of_the_functionals": {"spread_of_the_binding_energy_at_mid-gap": "0.06 eV, or 2% of HSE06's binding energy", "all_give_the_reaction_with_the_elements_one_sign": true, "all_give_one_effect_on_the_gap": true}, "bare_at_mid-gap_in_HSE06": [{"charge": "0", "net_spin_moment_mu_B": 1, "atoms": [{"atom": "Si95", "bonds_angstrom": {"Si84": 2.305, "Si85": 2.317, "Si90": 2.349}, "bond_angles_degrees": [102.1, 110.8, 117.6], "iao_charge": -0.04, "iao_charge_in_the_clean_stack": 0.07}], "largest_move_of_a_host_atom_angstrom": {"within 5 Å": 0.11, "beyond": 0.01}, "hirshfeld_spins": {"Si95": 0.57}, "hyperfine_couplings_MHz": [{"atom": "Si95", "isotope": "Si-29", "isotropic": -264.2, "principal_values": [-401.4, -196.3, -195.1]}, {"atom": "Si76", "isotope": "Si-29", "isotropic": -45.4, "principal_values": [-50.5, -43.9, -41.9]}, {"atom": "Si77", "isotope": "Si-29", "isotropic": -41.1, "principal_values": [-46.4, -39.1, -37.9]}, {"atom": "Si90", "isotope": "Si-29", "isotropic": -6.9, "principal_values": [-13.5, -5.0, -2.1]}], "localised_orbitals": [{"eV": -0.28, "spin": "up", "filling": 1.0, "share_on_the_near_atoms": 0.7, "largest_shares": {"Si95": 0.37, "Si84": 0.06}}, {"eV": 1.17, "spin": "down", "filling": 0.0, "share_on_the_near_atoms": 0.69, "largest_shares": {"Si95": 0.36}}], "included_correction_for_periodic_images_eV": 0.0}], "passivated_in_HSE06": [{"charge": "0", "net_spin_moment_mu_B": 0, "atoms": [{"atom": "Si95", "bonds_angstrom": {"H106": 1.49, "Si84": 2.322, "Si85": 2.336, "Si90": 2.373}, "bond_angles_degrees": [100.1, 105.5, 108.2, 113.0, 114.0, 114.6], "iao_charge": 0.07, "iao_charge_in_the_clean_stack": 0.07}, {"atom": "H106", "bonds_angstrom": {"Si95": 1.49}, "iao_charge": -0.06, "iao_charge_in_the_clean_stack": -0.06}], "distances_across_the_defect_angstrom": {"Si95–H106": 1.49}, "largest_move_of_a_host_atom_angstrom": {"within 5 Å": 0.0, "beyond": 0.01}, "included_correction_for_periodic_images_eV": 0.0, "near_atoms_angstrom": {"H106": [0.15, 0.18, 0.71], "Si95": [-0.15, -0.18, -0.71], "Si90": [-1.72, -1.95, -0.6], "Si84": [-1.11, 1.56, -1.92], "Si85": [1.62, -1.26, -1.78], "O101": [-1.31, -2.36, 0.97], "Si196": [-0.46, -3.39, 1.88], "O103": [-3.03, 2.4, 0.62], "Si92": [-2.3, 3.1, -0.65], "O243": [-2.98, 0.57, 2.52], "O241": [-1.21, 2.36, 3.07], "O229": [0.98, -3.01, 2.57], "Si76": [-2.51, 0.2, -3.23], "Si77": [0.34, -2.57, -3.26], "O107": [2.46, 3.26, 1.16], "Si80": [2.94, 0.23, -3.09], "Si81": [-3.74, -1.21, -1.78], "O275": [-0.94, 0.09, 4.25], "Si162": [-2.04, 1.12, 3.7]}}], "hydrogen's_vibrations_in_r²SCAN": {"charge": "0", "stretches_with_only_that_bond's_atoms_moving_per_cm": [{"bond": "Si95–H106", "length_angstrom": 1.492, "with_H": {"harmonic": 2162, "anharmonic_fundamental": 2092}, "with_D": {"harmonic": 1556, "anharmonic_fundamental": 1519}}], "harmonic_modes_of_its_H_with_all_other_atoms_held_per_cm": [588, 630, 2127], "their_zero_point_energy_eV": {"H": 0.207, "D": 0.147}}, "charges_tried_and_not_held_with_the_passivant": {"r²SCAN": {"−1": "an electron lay in the stack's own empty states, wholly or in part", "−2": "an electron lay in the stack's own empty states, wholly or in part"}}, "run_times": ["r²SCAN relaxation in our DFT code, 42 runs (288 to 290 atoms): 171 to 1,323 s each on 16 vCPUs (AMD EPYC, Intel Xeon, Intel Xeon 6975P-C, Intel Xeon Platinum 8488C).", "search of the defect's forms with the learned potential PET-MAD, 4 runs (288 to 290 atoms): 261 to 413 s each on 16 vCPUs (AMD EPYC, Intel Xeon).", "r²SCAN single point with a search for lower states in our DFT code, 8 runs (288 to 290 atoms): 187 to 719 s each on 32 vCPUs (AMD EPYC, Intel Xeon).", "r²SCAN rough single points on the proposed forms in our DFT code, 7 runs (288 to 290 atoms): 103 to 249 s each on 16 vCPUs (AMD EPYC, Intel Xeon, Intel Xeon 6975P-C).", "HSE06 relaxation in our DFT code, 6 runs (289 to 290 atoms): 627 to 1,210 s each on 32 vCPUs (AMD EPYC, Intel Xeon).", "HSE06 single point with a search for lower states in our DFT code, 4 runs (288 to 289 atoms): 66 to 73 s each on one H200.", "HSE06 relaxation in our DFT code, 3 runs (288 atoms): 27 to 42 s each on one H200.", "HISS single point with a search for lower states in our DFT code, 4 runs (288 to 289 atoms): 79 to 122 s each on one H200.", "TASK single point with a search for lower states in our DFT code, 4 runs (288 to 289 atoms): 190 to 699 s each on 32 vCPUs (AMD EPYC).", "relaxations with a learned potential, and not DFT, 7 runs (289 to 290 atoms): 6 to 13 s each on one shared H100.", "HSE06 single point with a search for lower states in our DFT code, 4 runs (289 to 290 atoms): 3,099 to 5,285 s each on 60 vCPUs (AMD EPYC, Intel Xeon).", "HISS single point with a search for lower states in our DFT code (289 atoms): 95 s on one H100.", "r²SCAN displacements of hydrogen in our DFT code (289 atoms): 882 s on 16 vCPUs (AMD EPYC)."]}